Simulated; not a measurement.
{"formula": "MgPdTeO6", "space_group": "P-31c", "property": "phonon spectrum", "method": {"name": "harmonic phonons by finite displacements in r²SCAN", "program": "The DFT code for the forces and phonopy 4.13 for the interpolation, with our own scripts for the force constants and sums", "known_error": "In our tests of r²SCAN on insulators without moments, the highest optical frequency at Γ, without any longitudinal shift, was typically 1.3% from the measured one (91 crystals) and the entropy at 298 K 1.2% (62), with nine in ten within about 6 and 4%, but one soft polar mode was 30% too low."}, "notes": ["The force constants are from frozen waves at 4 distinct wavevectors, on a superlattice that is at least 10 Å across.", "The LO–TO splitting is from Born charges and ε∞ found by perturbation theory with r²SCAN.", "The optical frequencies at Γ are without the shift of the longitudinal modes.", "The sums over the modes are given whether or not the crystal survives to each temperature, and leave out anharmonicity and thermal expansion.", "An instability between the calculated wavevectors could be missed, as could a weak one to a uniform strain.", "The Debye temperature is that of a Debye spectrum with the same mean frequency, and can lie far from the usual one, which rests on the sound waves.", "The dispersion's lines are in the reciprocal axes of the conventional cell, and run from Γ up to the wave that doubles the primitive cell. A point with * is interpolated, which is least sure for the lowest branches, and can make a real mode imaginary. At ζ = 0 the longitudinal modes have their shift for that direction.", "The values leave out spin–orbit coupling.", "The remaining notes are on the crystal's structure and ground state.", "In our tests on compounds of Rh, Ir, Pd, Pt or Au with oxygen or a halogen, the gap in r²SCAN was typically 30 to 50% narrower than HSE06's, which may itself be too wide."], "values": {"has_imaginary_modes": false, "highest_frequency_cm-1": 714, "optical_frequencies_at_gamma_cm-1": [82, 82, 127, 187, 191, 224, 224, 241, 252, 252, 259, 259, 280, 289, 289, 299, 313, 327, 327, 330, 330, 355, 355, 378, 384, 384, 402, 533, 533, 536, 536, 562, 562, 562, 571, 571, 580, 582, 591, 610, 610, 612, 612, 626, 667, 667, 679, 679, 682, 682, 698], "highest_longitudinal_frequency_at_gamma_cm-1": 714, "frequencies_at_zone_boundary_cm-1": {"A": [55, 55, 55, 55, 87, 87, 194, 194, 245, 245, 245, 245, 265, 265, 265, 265, 279, 279, 323, 323, 327, 327, 327, 327, 373, 373, 373, 373, 392, 392, 533, 533, 533, 533, 567, 567, 567, 567, 569, 569, 588, 588, 610, 610, 610, 610, 674, 674, 674, 674, 682, 682, 696, 696], "M": [107, 107, 112, 118, 138, 154, 189, 206, 210, 215, 235, 236, 241, 247, 253, 268, 272, 277, 278, 290, 294, 307, 324, 325, 340, 364, 364, 373, 400, 418, 532, 540, 550, 550, 551, 560, 569, 573, 577, 583, 609, 615, 616, 633, 633, 635, 636, 643, 673, 674, 675, 688, 690, 701], "L": [109, 109, 114, 114, 144, 144, 198, 198, 218, 218, 224, 224, 246, 246, 254, 254, 273, 273, 295, 295, 302, 302, 321, 321, 352, 352, 370, 370, 409, 409, 538, 538, 542, 542, 562, 562, 573, 573, 580, 580, 609, 609, 617, 617, 633, 633, 653, 653, 673, 673, 677, 677, 696, 696]}, "dispersion_cm-1": {"(ζ, 0, 0)": {"ζ = 0": [0, 0, 0, 82, 82, 127, 187, 191, 224, 224, 241, 252, 252, 259, 273, 280, 289, 289, 299, 313, 327, 330, 330, 342, 355, 362, 378, 384, 384, 402, 533, 536, 536, 562, 562, 562, 571, 571, 580, 582, 591, 603, 610, 610, 612, 626, 647, 667, 667, 679, 682, 682, 698, 714], "ζ = 1/4*": [59, 75, 100, 112, 134, 136, 171, 180, 227, 229, 237, 241, 245, 251, 258, 274, 277, 283, 287, 303, 306, 324, 328, 338, 346, 358, 365, 379, 399, 411, 535, 536, 548, 551, 556, 565, 567, 576, 578, 582, 600, 611, 611, 620, 627, 630, 638, 666, 672, 674, 676, 681, 692, 710], "ζ = 1/2": [107, 107, 112, 118, 138, 154, 189, 206, 210, 215, 235, 236, 241, 247, 253, 268, 272, 277, 278, 290, 294, 307, 324, 325, 340, 364, 364, 373, 400, 418, 532, 540, 550, 550, 551, 560, 569, 573, 577, 583, 609, 615, 616, 633, 633, 635, 636, 643, 673, 674, 675, 688, 690, 701]}, "(ζ, ζ, 0)": {"ζ = 0": [0, 0, 0, 82, 82, 127, 187, 191, 224, 224, 241, 252, 252, 259, 273, 280, 289, 289, 299, 313, 327, 330, 330, 342, 355, 362, 378, 384, 384, 402, 533, 536, 536, 562, 562, 562, 571, 571, 580, 582, 591, 603, 610, 610, 612, 626, 647, 667, 667, 679, 682, 682, 698, 714], "ζ = 1/3*": [126, 126, 141, 141, 142, 142, 178, 178, 210, 210, 225, 239, 246, 246, 246, 253, 258, 258, 305, 305, 308, 310, 326, 326, 355, 355, 363, 363, 398, 413, 535, 538, 546, 546, 554, 554, 568, 574, 575, 575, 612, 612, 627, 627, 634, 639, 639, 641, 674, 674, 681, 681, 694, 698], "ζ = 1/2": [107, 107, 112, 118, 138, 154, 189, 206, 210, 215, 235, 236, 241, 247, 253, 268, 272, 277, 278, 290, 294, 307, 324, 325, 340, 364, 364, 373, 400, 418, 532, 540, 550, 550, 551, 560, 569, 573, 577, 583, 609, 615, 616, 633, 633, 635, 636, 643, 673, 674, 675, 688, 690, 701]}, "(0, 0, ζ)": {"ζ = 0": [0, 0, 0, 82, 82, 127, 187, 200, 224, 224, 252, 252, 259, 259, 263, 289, 289, 299, 313, 327, 327, 330, 330, 331, 355, 355, 378, 384, 384, 402, 533, 533, 536, 536, 562, 562, 562, 571, 571, 580, 582, 591, 610, 610, 612, 612, 667, 667, 679, 679, 682, 682, 694, 698], "ζ = 1/4*": [29, 29, 46, 75, 75, 117, 189, 198, 231, 231, 255, 255, 256, 256, 267, 281, 281, 293, 317, 327, 327, 329, 329, 329, 362, 362, 381, 381, 383, 399, 533, 533, 535, 535, 563, 563, 564, 570, 570, 575, 585, 590, 610, 610, 612, 612, 669, 669, 678, 678, 682, 682, 695, 698], "ζ = 1/2": [55, 55, 55, 55, 87, 87, 194, 194, 245, 245, 245, 245, 265, 265, 265, 265, 279, 279, 323, 323, 327, 327, 327, 327, 373, 373, 373, 373, 392, 392, 533, 533, 533, 533, 567, 567, 567, 567, 569, 569, 588, 588, 610, 610, 610, 610, 674, 674, 674, 674, 682, 682, 696, 696]}}, "density_of_states": {"bin_width_cm-1": 40, "percent_of_modes": [0, 1, 6, 4, 4, 7, 11, 8, 7, 6, 2, 0, 0, 9, 10, 11, 10, 5]}, "mean_frequency_cm-1": 414, "mean_frequency_by_element_cm-1": {"Mg": 258, "Pd": 281, "Te": 252, "O": 489}, "debye_temperature_of_the_mean_frequency_K": 794, "widest_gap_cm-1": 114, "branch_groups": [{"branches": 30, "range_cm-1": [0, 418], "kinetic_energy_percent": {"O": 47, "Mg": 20, "Te": 17, "Pd": 16}}, {"branches": 24, "range_cm-1": [532, 714], "kinetic_energy_percent": {"O": 92}}], "zero_point_energy_meV_per_atom": 77.0, "vibrational_free_energy_meV_per_atom": {"50 K": 77, "100 K": 76, "200 K": 70, "298 K": 57, "600 K": -16, "1000 K": -166}, "vibrational_entropy_J_per_K_mol_atoms": {"50 K": 0.6, "100 K": 3.0, "200 K": 9.3, "298 K": 15.5, "600 K": 29.9, "1000 K": 41.9}, "isochoric_heat_capacity_J_per_K_mol_atoms": {"50 K": 1.6, "100 K": 5.7, "200 K": 13.1, "298 K": 17.7, "600 K": 22.7, "1000 K": 24.1}, "isochoric_specific_heat_at_298_K_J_per_g_K": 0.45, "mean_on_site_force_constant_N_per_m": {"Mg": 101, "Pd": 678, "Te": 704, "O": 252}, "rms_displacement_along_one_axis_at_298_K_Å": {"Mg": 0.079, "Pd": 0.054, "Te": 0.055, "O": 0.073}, "rms_displacement_along_one_axis_at_0_K_Å": {"Mg": 0.054, "Pd": 0.029, "Te": 0.028, "O": 0.052}, "rms_displacement_by_axis_at_298_K_Å": {"Mg": {"c": 0.079, "perpendicular to c": 0.079}, "Pd": {"c": 0.062, "perpendicular to c": 0.05}, "Te": {"c": 0.063, "perpendicular to c": 0.051}, "O": {"c": 0.077, "perpendicular to c": 0.071}}}, "structure": {"cell": {"a": 5.081, "c": 9.034}, "sites": [["Mg", "2b", 0, 0, 0], ["Pd", "2c", "1/3", "2/3", 0.25], ["Te", "2d", "2/3", "1/3", 0.25], ["O", "12i", 0.0089, 0.3551, 0.6326]], "relaxed_in": "r²SCAN", "starting_structure": "a calculated one from the Alexandria database"}, "ground_state": {"method": "r²SCAN", "program": "dft", "energy_above_hull_meV_per_atom": 0, "magnetic_order": "none"}, "notes_on_the_results": {"notes": ["The zone's boundary is listed only where a wave doubles the cell. The softest mode there has 37% of its kinetic energy on Te, 32% on Pd and 27% on O, and moves the atoms mostly perpendicular to c."]}, "run_times": {"this_property": ["r²SCAN single point (18 atoms, 144 k-points): 15 s on 4 vCPUs (AMD EPYC).", "r²SCAN single point, 47 runs: from 6 s (18 atoms, 144 k-points) to 46 s (36 atoms, 72 k-points) on 16 vCPUs (AMD EPYC), summing to 19 min.", "r²SCAN DFPT permittivity and Born charges with their ground state (18 atoms, 75 k-points, further k-points of its own for the field's response): 27 s on 16 vCPUs (AMD EPYC).", "phonopy, phonon spectrum and thermal properties from given force constants (18 atoms): 5 s on 4 vCPUs (AMD EPYC).", "phonopy, phonon density of states from given force constants (18 atoms): 3 s on 4 vCPUs (AMD EPYC).", "phonopy, phonon dispersion from given force constants (18 atoms): 2 s on 4 vCPUs (AMD EPYC).", "Together these used 5.3 vCPU-hours."]}}